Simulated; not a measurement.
{"formula": "MgSe", "space_group": "Fm-3m", "property": "point defect", "of": {"defect": "Sc on Mg's site"}, "method": {"name": "HSE06 supercell at one k-point, with the atoms held where r²SCAN left them after a search in PBEsol, and corrected for its size", "program": "VASP 6.6.1, with our DFT code for the band gap and the permittivities, and pydefect 0.10.1 for the correction", "known_error": "Twenty donors' levels were 0.13 eV from measured ones on average, but the eight deeper than 0.1 eV were 0.3 off and the worst 1.2."}, "notes": ["Charges from +1 to −1 were calculated, in a supercell of 54 atoms whose images lie 11.6 Å apart. There, at one mean-value k-point, away from Γ, VASP relaxed seven defect structures with PBEsol, and then, with r²SCAN, the best at each charge that the defect held. A relaxation stops, often at its first step in the second functional, once it is predicted to gain under 4 meV more in the first or 8 meV in the second, and that gain is counted. One that runs out of steps may have up to 50 meV left. The size correction (after Kumagai and Oba) uses a static permittivity of 17.2.", "Only the nearest neighbours are listed, so longer bonds may be left out.", "The remaining notes are on the crystal's structure and ground state.", "A real form can lie above another if it is made at high pressure or temperature. DFT can also misrank two forms, as r²SCAN puts rutile above anatase, and hcp Co above bcc.", "The gap in r²SCAN is typically 20 to 30% too narrow, by our tests."], "caution": "Some of these results are doubtful; see the notes after them.", "structure": {"cell": {"a": 5.473}, "sites": [["Mg", "4a", 0, 0, 0], ["Se", "4b", 0.5, 0.5, 0.5]], "relaxed_in": "r²SCAN", "starting_structure": "a measured one from the Crystallography Open Database"}, "values": {"host_band_gap_eV": 2.66, "stable_charges": [1, 0], "further_charges_may_be_stable": true, "transition_levels": [{"charges": "+1/0", "above_valence_band_eV": null, "below_conduction_band_eV": null}]}, "ground_state": {"method": "r²SCAN", "program": "our DFT code", "energy_above_hull_meV_per_atom": 11, "magnetic_order": "none"}, "notes_on_the_results": {"notes": ["VASP then ran HSE06 on two of the defect's structures and on the perfect cell, with the atoms held. Those are the states that were stable in r²SCAN or might become so, and the hybrid hasn't tested any other charge. The valence-band top is the perfect cell's highest level, moved by r²SCAN's step from its k-point to the true top, and the gap of 2.7 eV is HSE06's by our DFT code.", "As the Fermi level rises through the gap, the defect's charge goes from +1 to 0. (+1/0) isn't settled: at a charge of 0, the study in r²SCAN, with self-interaction taken out, traps its electron, and the hybrid binds it less than that study does, and by under 0.6 eV if at all, on a structure from that study. It isn't known whether the defect can turn negative.", "Counting from the valence-band top, the study from r²SCAN's energies, in the same gap, has (+1/0) at 2.15 eV. That study's energy at a charge of 0 isn't plain r²SCAN's, whose self-interaction tends to spread a carrier. The trapped electron's energy is taken from its orbital, as calculated in the same structure without that carrier.", "At a charge of +1, it has 6 Se at 2.74 Å, where Mg had 6 Se at 2.74 Å.", "With self-interaction taken out, the study in r²SCAN traps an electron 0.51 eV from the conduction-band bottom, at a charge of 0. Methods can differ by half an eV or more on such a carrier, even on one structure.", "Where Sc has a partly filled d or f shell, its levels are less sure, since its structures and spins are r²SCAN's, and a hybrid too can misplace such a shell. At a charge of −1 the extra electrons spread widely from each of the search's usual starting structures that settled in PBEsol, whose conduction band lies too low. So three distorted starting structures were relaxed again at a k-point where that band lies 0.22 eV higher. None gave a settled structure with those electrons localised in the gap. A DX centre isn't ruled out.", "These further numbers aren't settled. A state at a charge of 0 isn't counted, since a carrier is bound less than in r²SCAN with its self-interaction taken out. If it is counted, then by HSE06's own states, at +1 and 0, (+1/0) lies 0.07 eV inside the conduction band.", "No starting structure put a second electron into the first one's distortion, so a state with two may lie lower than any here, which would deepen its level or add one.", "HSE06 often makes so wide a gap too narrow, by a few tenths of an eV or, in the widest, by over 2 eV, so levels may lie further from one edge or both than is given, and one just inside the true gap may be missed.", "The remaining notes are on the crystal's structure and ground state.", "The crystal lies 11 meV per atom above another structure of this formula, one from the Materials Project in space group P6_3mc."]}, "run_times": {"this_property": ["Our DFT code, r²SCAN single point (2 atoms, 6×6×6 k-mesh): 4 s on 4 vCPUs (AMD EPYC).", "Our DFT code, HSE06 single point with band energies (2 atoms, 6×6×6 k-mesh, bands at 1 k-point): 6 s on 16 vCPUs (AMD EPYC).", "Our DFT code, r²SCAN single point with band energies (2 atoms, 432 k-points, bands at 4 k-points): 6 s on 4 vCPUs (AMD EPYC).", "Our DFT code, r²SCAN DFPT Γ-point phonons, permittivity and Born charges with their ground state (2 atoms, 6×6×6 k-mesh, further k-points of its own for the field's response): 9 s on 4 vCPUs (Intel Xeon).", "pydefect, finite-size charge corrections, 13 runs: 2 to 4 s each on 4 vCPUs, summing to 37 s.", "Its runs, timed or not, include those on the perfect crystal, and the semilocal search for the defect's structures."]}}